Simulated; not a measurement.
{"formula": "PbZrO3", "space_group": "P2_1/c", "property": "lattice thermal conductivity", "of": {"temperature_K": 600}, "method": {"name": "the phonons' Boltzmann equation with three-phonon, four-phonon and isotope scattering, and wave-like tunnelling between branches, on forces from r²SCAN", "program": "The DFT code, phono3py 4.13 and FourPhonon 1.3, with our own scripts for the force constants", "known_error": "In our test of r²SCAN near 300 K on 7 crystals with such strongly damped phonons, it was typically a factor of 1.4 from the measured value, and mostly too low."}, "notes": ["The crystal is taken as perfectly ordered, and any mixing of its elements on one kind of site, as in a solid solution, would usually lower the conductivity, and greatly if their masses differ widely.", "The conductivity is a mean over directions, for the perfect lattice as it is at 0 K, whether or not that survives to this temperature.", "The force constants were fitted to the forces in 70 randomly displaced supercells, with Born charges found by perturbation theory with r²SCAN.", "The strongest bonds set the cubic forces' share, which says little of a loosely held atom.", "The carriers' medians are weighted by the heat that each mode carries, and that of the free path needn't be the product of the other two. These medians follow whichever modes still carry the heat, so more scattering can raise them.", "Branches are counted from the lowest at each wavevector.", "The phonons' mesh has 315 wavevectors, and a listed mode's share of the heat is that of all its equivalent wavevectors together. The modes nearest Γ also stand for the longer waves that the mesh misses, so their shares, and those of the lowest frequencies, depend on the mesh.", "Tunnelling between branches is in the conductivity, and is left out of the shares of the heat and of the medians.", "Wavevectors q are in the reciprocal axes of the conventional cell.", "The vibrations are calculated without spin–orbit coupling, which can shift them with such heavy atoms.", "The remaining notes are on the crystal's structure and ground state.", "The gap in r²SCAN is typically 20 to 30% too narrow, by our tests.", "With spin–orbit coupling a gap in r²SCAN is usually too narrow, so it needn't be nearer the real one than the gap without."], "caution": "Some of these results are doubtful; see the notes after them.", "values": {"conductivity_W_per_m_K": 1.7, "conductivity_by_axis_W_per_m_K": {"a": 1.5, "b": 1.9, "c": 1.7}, "isotopically_pure_conductivity_W_per_m_K": 1.7, "conductivity_in_100_nm_grains_W_per_m_K": 1.5, "conductivity_by_axis_within_one_100_nm_grain_W_per_m_K": {"a": 1.4, "b": 1.7, "c": 1.6}, "frequency_below_which_heat_is_carried_in_100_nm_grains_cm-1": {"50%": 44, "90%": 300}, "percent_of_heat_by_the_lowest_three_branches_in_100_nm_grains": 58, "lattice_thermal_diffusivity_mm2_per_s": 0.66, "isochoric_heat_capacity_MJ_per_m3_K": 2.62, "heat_carriers": {"median_free_path_nm": 12, "median_speed_km_per_s": 2.1, "median_lifetime_ps": 6.2, "percent_of_heat_capacity_that_carries_half_the_heat": 0.65}, "frequency_below_which_heat_is_carried_cm-1": {"50%": 40, "90%": 254}, "percent_of_heat_by_frequency_cm-1": {"0 to 50": 64, "50 to 100": 12, "100 to 150": 7, "150 to 200": 4, "200 to 250": 3, "250 to 300": 2, "300 to 350": 2, "350 to 400": 1, "400 to 450": 2, "over 450": 4}, "percent_of_heat_by_branch": {"1": 23, "2": 25, "3": 18, "4": 2, "5": 1, "6": 1, "7 to 60": 31}, "modes_that_carry_the_most_heat": [{"branch": 3, "at": "q = (0, 1/9, 0)", "equivalent_wavevectors": 2, "frequency_cm-1": 32, "speed_km_per_s": 4.3, "lifetime_ps": 21, "percent_of_heat": 4.9}, {"branch": 3, "at": "q = (1/7, 0, 0)", "equivalent_wavevectors": 2, "frequency_cm-1": 26, "speed_km_per_s": 4.0, "lifetime_ps": 18, "percent_of_heat": 3.6}, {"branch": 3, "at": "q = (1/7, 1/9, 0)", "equivalent_wavevectors": 4, "frequency_cm-1": 40, "speed_km_per_s": 3.8, "lifetime_ps": 8.5, "percent_of_heat": 2.9}, {"branch": 2, "at": "q = (0, 0, 1/5)", "equivalent_wavevectors": 2, "frequency_cm-1": 22, "speed_km_per_s": 2.3, "lifetime_ps": 27, "percent_of_heat": 2.6}, {"branch": 1, "at": "q = (1/7, 0, 0)", "equivalent_wavevectors": 2, "frequency_cm-1": 12, "speed_km_per_s": 2.9, "lifetime_ps": 23, "percent_of_heat": 2.5}, {"branch": 2, "at": "q = (0, 1/9, 1/5)", "equivalent_wavevectors": 4, "frequency_cm-1": 30, "speed_km_per_s": 2.3, "lifetime_ps": 15, "percent_of_heat": 2.2}, {"branch": 2, "at": "q = (1/7, 0, 0)", "equivalent_wavevectors": 2, "frequency_cm-1": 17, "speed_km_per_s": 2.4, "lifetime_ps": 29, "percent_of_heat": 2.2}, {"branch": 1, "at": "q = (0, 1/9, 0)", "equivalent_wavevectors": 2, "frequency_cm-1": 15, "speed_km_per_s": 2.2, "lifetime_ps": 34, "percent_of_heat": 2.1}], "heat_capacity_weighted_anharmonic_linewidth_percent_of_frequency": 7.3, "cubic_forces_at_classical_thermal_displacements_percent_of_harmonic": 22, "four_phonon_percent_of_heat_carrying_phonons_scattering": 14, "tunnelling_percent_of_conductivity": 38}, "structure": {"cell": {"a": 7.13, "b": 5.564, "c": 7.651, "beta": 98.37}, "sites": [["Pb", "4e", 0.1076, 0.2418, 0.1421], ["Zr", "4e", 0.4212, 0.743, 0.0788], ["O", "4e", 0.1504, 0.6442, 0.5758], ["O", "4e", 0.3155, 0.0755, 0.4554], ["O", "4e", 0.4572, 0.5822, 0.3315]], "relaxed_in": "r²SCAN", "starting_structure": "a calculated one from the Alexandria database"}, "ground_state": {"method": "r²SCAN", "program": "dft", "energy_above_hull_meV_per_atom": 60, "magnetic_order": "none"}, "notes_on_the_results": {"notes": ["The conductivity would be 10% higher without four-phonon scattering, and unchanged in the relaxation-time approximation.", "Our own correction for the longest sound waves, which phono3py's mesh samples poorly, gives 10% of the conductivity.", "The grains' walls are taken to scatter every phonon. The conductivity in grains includes 0.65 W/(m K) of tunnelling, which was calculated again with the walls' scattering added to the modes' widths. The values by axis within one grain include tunnelling.", "Tunnelling isn't calculated again for the mean values without four-phonon scattering and with one isotope of each element, but is held at 0.65 W/(m K).", "By the fitted force constants, the lowest optical mode at Γ is 54 cm⁻¹, with 87% of its kinetic energy on Pb and 12% on O; and the lowest mode of the waves that double the cell, at q = (1/2, 0, 1/2), is 38 cm⁻¹, with 58% of its kinetic energy on Pb, 23% on O and 19% on Zr. Under 40 cm⁻¹ the fit can be off by tens of cm⁻¹, and can hide a weak instability. A mode can be low because its atoms are heavy, so these shares needn't show which atom is held most loosely.", "At 600 K its phonons are strongly damped. Heat then also shifts their frequencies, which is left out, and can change the value by a third or more.", "A separate calculation of its harmonic spectrum, by frozen waves, found no imaginary mode at its own wavevectors.", "The remaining notes are on the crystal's structure and ground state.", "Another structure of this formula, a measured one (COD 2003071) in space group Pbam, lies 26 meV per atom below the crystal."]}, "run_times": {"this_property": ["Drawing of randomly displaced supercells: 2 s on 4 vCPUs (Intel Xeon).", "r²SCAN single point, 68 runs: from 9 s (80 atoms, 4 k-points) to 43 s (100 atoms, 2×2×2 k-mesh) on 16 vCPUs (AMD EPYC), summing to 17 min.", "r²SCAN single point, 6 runs (60 atoms, 4 k-points): 21 to 25 s each on 4 vCPUs (AMD EPYC), summing to 2.3 min.", "r²SCAN DFPT permittivity and Born charges with their ground state (20 atoms, 36 k-points, further k-points of its own for the field's response): 15 s on 16 vCPUs (AMD EPYC).", "phono3py and FourPhonon, phonon Boltzmann transport with three-phonon scattering and randomly sampled four-phonon processes, after a fit of force constants to given forces (20 atoms, 315 three-phonon q-points): 4.0 min on 16 vCPUs (AMD EPYC).", "Together these used 5.9 vCPU-hours."]}}